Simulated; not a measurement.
{"formula": "FeV2S4", "space_group": "C2/m", "property": "effective masses", "method": {"name": "HSE06 without spin–orbit coupling or phonons, as the bare bands' conductivity masses, averaged over each edge's carriers at 300 K", "program": "dft", "known_error": "We have no test on magnets, and in our tests on 15 crystals without moments and with gaps over 1 eV, HSE06's electron masses were typically 10% from the measured ones, while holes' are less sure."}, "notes": ["The masses are averaged over any magnetic domains, with the moments held in their order, which a real crystal may have lost at 300 K.", "Holes at 300 K, from the DFT code's levels in HSE06, without spin–orbit coupling, which isn't set up here for magnets. The sums are on a k-mesh of 6,144 points, which is filled where there are carriers. HSE06's levels were found at 1,885 distinct points, and give a gap of 1.15 eV.", "HSE06 can open a false gap in a magnetic chalcogenide, pnictide or intermetallic compound of V, Cr, Fe, Co or Ni that is really a metal, or make a real gap far too wide: in one of our tests three times the measured one.", "The remaining notes are on the crystal's structure and ground state.", "r²SCAN can give a metal moments that are too large, or that the real one lacks, and can choose the wrong order."], "caution": "Some of these results are doubtful; see the notes after them.", "structure": {"cell": {"a": 12.507, "b": 3.468, "c": 6.036, "beta": 117.24}, "sites": [["Fe", "2a", 0, 0, 0], ["V", "4i", 0.2561, 0, 0.2886], ["S", "4i", 0.1172, 0, 0.4513], ["S", "4i", 0.365, 0, 0.0255]], "relaxed_in": "r²SCAN", "starting_structure": "a calculated one from the Materials Project"}, "values": {"electron_mass_mₑ": 1.4, "electron_mass_in_the_lightest_direction_mₑ": 0.89, "electron_mass_in_the_heaviest_direction_mₑ": 7.0, "electron_density_of_states_mass_mₑ": 3.4, "effective_density_of_conduction_states_at_300_K_per_cm3": 1.6e+20, "hole_mass_mₑ": 1.5, "hole_mass_in_the_lightest_direction_mₑ": 0.83, "hole_mass_in_the_heaviest_direction_mₑ": 2.5, "hole_density_of_states_mass_mₑ": 2.8, "effective_density_of_valence_states_at_300_K_per_cm3": 1.2e+20}, "ground_state": {"method": "r²SCAN", "program": "dft", "energy_above_hull_meV_per_atom": 25, "magnetic_order": "antiferromagnetic"}, "notes_on_the_results": {"notes": ["Electrons at 300 K, from the DFT code's levels in HSE06, without spin–orbit coupling, which isn't set up here for magnets. The sums are on a k-mesh of 1,920 points, which is filled where there are carriers. HSE06's levels were found at 593 distinct points, and give a gap of 1.15 eV.", "Over all their valleys, the conductivity mass is 0.89 mₑ at 30° from the normal to the ab plane, 1.18 along b and 7.00 at 30° from a, with a harmonic mean of 1.42. The density-of-states mass is 3.42 mₑ, and so the complexity factor is 3.7, which is that mass over the conductivity mass's harmonic mean in all three directions, both unrounded, to the power 3/2. Among the calculated states within 0.1 eV of the edge, the next band of its spin lies at least 0.59 eV higher at the same wavevector.", "The magnetic cell is twice as large as the crystal's primitive cell. That folds the bands, so the next band can be the same one, brought from another wavevector.", "Over all their valleys, the conductivity mass is 0.83 mₑ at 19° from the normal to the bc plane, 2.27 at 19° from c and 2.49 along b, with a harmonic mean of 1.47. The density-of-states mass is 2.82 mₑ, and so the complexity factor is 2.7, which is that mass over the conductivity mass's harmonic mean in all three directions, both unrounded, to the power 3/2. Among the calculated states within 0.1 eV of the edge, the next band of its spin lies at least 0.39 eV lower at the same wavevector.", "These values aren't quite converged: between two k-meshes the masses differ by up to 8%, and the complexity factors by up to 0%.", "The remaining notes are on the crystal's structure and ground state.", "In its magnetic order, a distortion strains the crystal by up to 1.1% and shifts atoms by up to 0.04 Å, which is averaged out in the structure that is given.", "The ground state's bands, in r²SCAN, touch or overlap only slightly, and that functional can close a real gap."]}, "run_times": {"this_property": ["HSE06 single point with band energies, 285 runs (14 atoms, 4×4×4 k-mesh, spin-polarised): from 8.8 min (bands at 6 k-points) to 22 min (bands at 9 k-points) on 16 vCPUs, summing to 74 h."]}}